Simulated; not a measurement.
{"formula": "Mg2Ga3CrS8", "space_group": "R-3m", "property": "band gap", "method": {"name": "HSE06, without phonons or spin–orbit coupling", "program": "dft", "known_error": "In our tests on 44 magnetic insulators of 3d metals, HSE06 missed the measured gap, mostly an edge of absorption, by 0.7 eV on average, and was usually too wide."}, "notes": ["Whether the gap is direct is judged in the zone of the magnetic cell, which is twice as large as the crystal's primitive cell and folds its bands.", "HSE06 can open a false gap in a magnetic chalcogenide, pnictide or intermetallic compound of V, Cr, Fe, Co or Ni that is really a metal, or make a real gap far too wide: in one of our tests three times the measured one.", "The remaining notes are on the crystal's structure and ground state.", "r²SCAN can choose the wrong magnetic order, or give one to a crystal that really has none."], "structure": {"cell": {"a": 7.255, "c": 17.819}, "sites": [["Mg", "6c", 0, 0, 0.3744], ["Ga", "9d", 0.5, 0, 0.5], ["Cr", "3a", 0, 0, 0], ["S", "6c", 0, 0, 0.2387], ["S", "18h", 0.1506, 0.8494, 0.0856]], "relaxed_in": "r²SCAN", "starting_structure": "a calculated one from the Alexandria database"}, "values": {"band_gap_eV": 2.33, "gap_type": "indirect, but nearly direct", "least_direct_gap_eV": 2.34}, "ground_state": {"method": "r²SCAN", "program": "dft", "energy_above_hull_meV_per_atom": 93, "band_gap_eV": 1.7, "magnetic_order": "antiferromagnetic"}, "run_times": {"this_property": ["HSE06 single point with band energies (28 atoms, 16 k-points, bands at 3 k-points, spin-polarised): 72 s on 16 vCPUs (AMD EPYC)."]}}